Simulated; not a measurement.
{"formula": "Ag3NbS4", "space_group": "P-43m", "property": "band gap under pressure", "method": {"name": "r²SCAN+rVV10, from cells of slightly less and more volume with the shape and atoms relaxed, at 0 K", "program": "dft", "known_error": "In our tests of r²SCAN on nine mostly stiff crystals without moments, the gap's dE/d ln V was on average 1.0 eV from the measured one and its dE/dP 7 meV per GPa, though a soft crystal's error per GPa can be many times that."}, "notes": ["The remaining notes are on the crystal's structure and ground state.", "r²SCAN+rVV10 puts Cu's and Ag's filled d levels too high, so such a compound's gap is typically 0.6 to 1.1 eV too narrow, and can close."], "caution": "Some of these results are doubtful; see the notes after them.", "values": {"gap_slope_with_pressure_meV_per_GPa": -3.1, "gap_slope_with_log_volume_eV": 0.08, "least_direct_gap_slope_with_log_volume_eV": 0.32, "hydrostatic_bulk_modulus_GPa": 26.8}, "structure": {"cell": {"a": 5.988}, "sites": [["Ag", "3c", 0, 0.5, 0.5], ["Nb", "1b", 0.5, 0.5, 0.5], ["S", "4e", 0.2741, 0.2741, 0.2741]], "relaxed_in": "r²SCAN+rVV10", "starting_structure": "a calculated one, made by putting other elements into a structure from the Materials Project or the Crystallography Open Database and relaxing it with the learned potential PET-OMat"}, "ground_state": {"method": "r²SCAN+rVV10", "program": "dft", "energy_above_hull_meV_per_atom": 41, "band_gap_eV": 1.84, "magnetic_order": "none"}, "notes_on_the_results": {"notes": ["With 2% less and more volume (steps of 0.02 in ln V), and the shape and atoms relaxed, the pressure changes by +0.56 and −0.51 GPa, which is a bulk modulus of 26.8 GPa.", "The r²SCAN+rVV10 gap changes by −2 meV when squeezed and by +2 meV when stretched, so dE/d ln V is 0.08 eV and dE/dP is −3.1 meV per GPa.", "The least direct gap changes by −7 meV when squeezed and by +6 meV when stretched, so its dE/d ln V is 0.32 eV and its dE/dP is −12.1 meV per GPa.", "A slope of under 1 eV in the volume is within the method's error, so even its sign is unsure."]}, "run_times": {"this_property": ["r²SCAN+rVV10 relaxation in a fixed cell, 2 runs (8 atoms, 256 k-points): 7 s (2 steps) and 9 s (3 steps) on 16 vCPUs (AMD EPYC).", "r²SCAN+rVV10 relaxation in a fixed cell (8 atoms, 256 k-points, 3 steps): 19 s on 4 vCPUs (AMD EPYC).", "r²SCAN+rVV10 single point with band energies, 3 runs (8 atoms, 54 k-points, bands at 27 k-points): 8 to 9 s each on 4 vCPUs (AMD EPYC), summing to 26 s.", "Together these used 7.3 vCPU-minutes."]}}